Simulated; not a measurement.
{"formula": "AgInF4", "space_group": "P2_1/c", "property": "large polarons", "method": {"name": "r²SCAN, by Fröhlich's model and Feynman's solution of it, from the band masses, the Born charges and the vibrations at Γ", "program": "dft", "known_error": "In our tests on six simple semiconductors and halides, the electrons' coupling lay within 20% of the value that follows from measurements in five (listed by Devreese, arXiv:cond-mat/0004497) and was half of it in CuCl (whose measured phonon we took from memory), and holes, edges of d or f bands and compounds of Pb, Bi or Po weren't tested."}, "notes": ["Spin–orbit coupling is left out. Where an edge is made of the levels of In, other than s levels, it can change that carrier's mass severalfold, and the other values change with the mass.", "Masses are in electron masses, at the polar phonons' energy from each band edge, and α is the Fröhlich coupling. The model leaves out short-range forces, which can trap a carrier whatever its α.", "The remaining notes are on the crystal's structure and ground state.", "r²SCAN puts Cu's and Ag's filled d levels too high, so such a compound's gap is typically 1 to 2 eV too narrow, and can close."], "caution": "Some of these results are doubtful; see the notes after them.", "structure": {"cell": {"a": 5.882, "b": 5.336, "c": 5.649, "beta": 97.83}, "sites": [["Ag", "2a", 0, 0, 0], ["In", "2d", 0.5, 0, 0.5], ["F", "4e", 0.1866, 0.1479, 0.3856], ["F", "4e", 0.384, 0.6804, 0.2945]], "relaxed_in": "r²SCAN", "starting_structure": "a calculated one from the Open Quantum Materials Database"}, "values": {"electron_frohlich_coupling": 5.11, "electron_polaron_binding_meV": 144, "electron_polaron_mass_m_e": 1.9, "hole_frohlich_coupling": 16.6, "hole_polaron_binding_meV": null, "hole_polaron_mass_m_e": null, "mean_longitudinal_polar_phonon_meV": 26}, "ground_state": {"method": "r²SCAN", "program": "dft", "energy_above_hull_meV_per_atom": 18, "magnetic_order": "none"}, "notes_on_the_results": {"notes": ["ε∞ is 2.63 and ε₀ is 12.9, and 1/ε∞ − 1/ε₀, as a mean over directions, is 0.300. The longitudinal polar modes that screen most lie between 7 and 67 meV. One mean stands for them only roughly.", "Electrons, at Γ: the conductivity mass is 0.47, and α uses ⟨√m⟩² = 0.47. Summed over the polar modes, α is 5.11, and with a mean phonon of 26 meV the length √(ħ/2mω) is 17.7 Å. The polaron is bound by 144 meV, and its mass is 1.9.", "Holes, at Γ: the conductivity mass is 4.3, and α uses ⟨√m⟩² = 4.8. Summed over the polar modes, α is 16.59, and with a mean phonon of 26 meV the length √(ħ/2mω) is 5.6 Å. The polaron is bound by 819 meV, and its mass is 9300. With the band's anisotropy, the coupling is taken to add to the polaron's mass as α = 18.82 would in a round band. By direction and band, the masses run from about 3.0 to 15 or more, so one mass stands for them only roughly. The polaron's binding and mass count as no value, since so strongly coupled a carrier may well trap itself and hop, which a large polaron's model doesn't describe.", "With so narrow a calculated gap, ε∞ and a light band's mass can be far off, and the polarons' values with them."]}, "run_times": {"this_property": ["r²SCAN DFPT Γ-point phonons, permittivity and Born charges with their ground state (12 atoms, 126 k-points, further k-points of its own for the field's response): 63 s on 16 vCPUs (AMD EPYC).", "r²SCAN single point with band energies (12 atoms, 48 k-points, bands at 105 k-points): 6 s on 16 vCPUs (AMD EPYC).", "r²SCAN single point with band energies, 2 runs (12 atoms, 48 k-points, bands at 10 k-points): 9 s each on 4 vCPUs (AMD EPYC).", "Together these used 20 vCPU-minutes."]}}